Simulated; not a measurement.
{"formula": "Nb2P4O15", "space_group": "P-1", "property": "Bader charges", "method": {"name": "r²SCAN, with Bader's analysis of the density", "program": "our DFT code", "known_error": "In our tests on over 100 crystals, our DFT code's and VASP's mean charges of an element differed by 0.01 e in the median, and by about 0.3 e at most, in perchlorates, where our DFT code's match a calculation with all the electrons."}, "notes": ["Sites are numbered by element in the order of the structure's list, and are given only where an element's atoms differ by 0.05 e or more.", "A Bader charge is not an oxidation state: in a salt it's usually smaller, and in an alloy it also counts how the atoms share the space.", "Our own script averages the atoms' charges, and gives any maximum of the density on a bond between two like atoms of a non-metal or metalloid to those atoms.", "The remaining notes are on the crystal's structure and ground state.", "In a wide-gap oxide of Ti, V, Nb, Ta, Mo or W, the gap in r²SCAN is typically 0 to 15% below the measured edge of absorption, by our tests."], "values": {"mean_charges_e": {"Nb": 2.89, "P": 3.92, "O": -1.43}, "charges_of_unlike_sites_e": {"O1": -1.62, "O2": -1.62, "O3": -1.53, "O4": -1.48, "O5": -0.86, "O6": -1.48, "O7": -1.48, "O8": -1.6, "O9": -1.49, "O10": -1.48, "O11": -1.6, "O12": -1.48, "O13": -0.87, "O14": -1.49, "O15": -1.48, "O16": -1.53}, "mean_basin_volumes_Å3": {"Nb": 9.5, "P": 2.8, "O": 16.9}}, "structure": {"cell": {"a": 6.686, "b": 8.428, "c": 11.06, "alpha": 74.47, "beta": 89.27, "gamma": 89.57}, "sites": [["Nb", "2i", 0.2358, 0.2933, 0.154], ["Nb", "2i", 0.2551, 0.2974, 0.6471], ["P", "2i", 0.0609, 0.6825, 0.5955], ["P", "2i", 0.1199, 0.9137, 0.1206], ["P", "2i", 0.3785, 0.9163, 0.6223], ["P", "2i", 0.4418, 0.6803, 0.1032], ["O", "1a", 0, 0, 0], ["O", "1f", 0.5, 0, 0.5], ["O", "2i", 0.0038, 0.2099, 0.791], ["O", "2i", 0.0193, 0.3181, 0.5314], ["O", "2i", 0.0266, 0.3331, 0.0662], ["O", "2i", 0.1, 0.2747, 0.3206], ["O", "2i", 0.1759, 0.5282, 0.6578], ["O", "2i", 0.2104, 0.8333, 0.5618], ["O", "2i", 0.2166, 0.0443, 0.1711], ["O", "2i", 0.2752, 0.049, 0.6695], ["O", "2i", 0.2931, 0.8323, 0.0586], ["O", "2i", 0.3212, 0.5254, 0.1525], ["O", "2i", 0.4335, 0.3371, 0.533], ["O", "2i", 0.4401, 0.3166, 0.0143], ["O", "2i", 0.4303, 0.2816, 0.7961], ["O", "2i", 0.4987, 0.7972, 0.7155]], "relaxed_in": "r²SCAN", "starting_structure": "a calculated one from the Open Quantum Materials Database"}, "ground_state": {"method": "r²SCAN", "program": "our DFT code", "energy_above_hull_meV_per_atom": 16, "magnetic_order": "none"}, "notes_on_the_results": {"notes": ["The basins leave out 5% of the cell, where the density is under 0.001 electrons per bohr³."]}, "run_times": {"this_property": ["Our DFT code, r²SCAN single point with Bader charges (42 atoms, 72 k-points): 38 s on 16 vCPUs (AMD EPYC)."]}}